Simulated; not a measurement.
{"formula": "SrBiO3", "space_group": "R3", "property": "lattice thermal conductivity", "of": {"temperature_K": 600}, "method": {"name": "the phonons' Boltzmann equation with three-phonon, four-phonon and isotope scattering, and wave-like tunnelling between branches, on forces from r²SCAN", "program": "The DFT code, phono3py 4.13 and FourPhonon 1.3, with our own scripts for the force constants", "known_error": "In our tests near 300 K, some in PBEsol, crystals that were too anharmonic for this method or had imaginary modes came out at 0.3 to 4 times the measured value."}, "notes": ["The crystal is taken as perfectly ordered, and any mixing of its elements on one kind of site, as in a solid solution, would usually lower the conductivity, and greatly if their masses differ widely.", "An element's sites are numbered in the order in which the structure lists them.", "Wavevectors q are in the reciprocal axes of the conventional cell.", "The vibrations are calculated without spin–orbit coupling, which can shift them with such heavy atoms.", "The remaining notes are on the crystal's structure and ground state.", "The gap in r²SCAN is typically 20 to 30% too narrow, by our tests."], "caution": "Some of these results are doubtful; see the notes after them.", "values": {"conductivity_W_per_m_K": null}, "structure": {"cell": {"a": 6.001, "c": 15.801}, "sites": [["Sr", "3a", 0, 0, 0], ["Sr", "3a", 0, 0, 0.2686], ["Bi", "3a", 0, 0, 0.4842], ["Bi", "3a", 0, 0, 0.7834], ["O", "9b", 0.0628, 0.388, 0.066], ["O", "9b", 0.068, 0.7305, 0.55]], "relaxed_in": "r²SCAN", "starting_structure": "a calculated one from the Alexandria database"}, "ground_state": {"method": "r²SCAN", "program": "dft", "energy_above_hull_meV_per_atom": 39, "magnetic_order": "none"}, "notes_on_the_results": {"notes": ["The conductivity isn't settled, since at 600 K the calculated widths of its phonons are on average 10.9% of their frequencies, and we trust this perturbation theory only up to 8%. The fitted force constants give no imaginary phonon.", "The solution itself came to 1.50 W/(m K), as a mean over directions. That and the figures below may be far off, and count as no values. In our tests, crystals that were too anharmonic mostly came out at 0.4 to 0.9 times their measured conductivities, but CuI at 4 times. The force constants were fitted to the forces in 142 randomly displaced supercells, with Born charges found by perturbation theory with r²SCAN.", "By direction, the solution came to 1.62 W/(m K) in the plane of a and b, and 1.26 along c.", "The heat capacity is 2.42 MJ/(m³ K). In displacements as large as classical thermal motion's, the cubic forces are 23% of the harmonic ones. The strongest bonds set that figure, which says little of a loosely held atom. Over all the modes, most of which carry little heat, the phonons' widths are on average 10.9% of their frequencies. Four-phonon collisions make 14% of the scattering of those that carry the heat.", "Half of the heat is carried by phonons below 39 cm⁻¹, and nine tenths below 126, in a spectrum that reaches 575 and whose widest gap runs from 393 to 426. Half is carried by free paths of over 13 nm, in modes that hold 0.50% of the heat capacity. Half is carried by phonons that are faster than 2.2 km/s, and half by those that live longer than 4.8 ps. These medians follow whichever modes still carry the heat, so more scattering can raise them.", "By frequency, in steps of 20 cm⁻¹ from zero, the shares of the heat are 12, 41, 20, 9, 4, 2, 4, 1, 1 and 0%, with 5% above 200. By branch, counted from the lowest at each wavevector, the first 6 carry 23, 31, 28, 3, 2 and 2%, and the other 24 together 13%.", "These are the 8 modes with the largest shares of the heat on this mesh of 1,089 wavevectors, each with its number of equivalent wavevectors, its frequency, speed and lifetime, and their joint share: branch 3 at q = (1/11, 0, 0), ×6, 29 cm⁻¹, 4.8 km/s, 11 ps, 6.3%; branch 1 at q = (1/11, 0, 0), ×6, 12 cm⁻¹, 2.0 km/s, 37 ps, 3.8%; branch 2 at q = (1/11, 0, 0), ×6, 15 cm⁻¹, 2.5 km/s, 25 ps, 3.7%; branch 3 at q = (0, 0, 1/3), ×2, 28 cm⁻¹, 3.8 km/s, 20 ps, 3.4%; branch 2 at q = (1/11, 0, 1/3), ×6, 22 cm⁻¹, 2.4 km/s, 21 ps, 3.2%; branch 2 at q = (0, 1/11, 1/3), ×6, 22 cm⁻¹, 2.4 km/s, 19 ps, 2.8%; branch 3 at q = (0, 1/11, 1/3), ×6, 40 cm⁻¹, 4.2 km/s, 5.9 ps, 2.6%; branch 3 at q = (1/11, 0, 1/3), ×6, 39 cm⁻¹, 4.1 km/s, 5.6 ps, 2.5%. The modes nearest Γ also stand for the longer waves that the mesh misses, so their shares, and those of the lowest frequencies, depend on the mesh.", "It would be 10% higher without four-phonon scattering, the same with one isotope of each element, and the same by relaxation times, which treat every collision as resisting the flow. Tunnelling between modes gives 40% of it, or 0.61 W/(m K), which is left out of the shares of the heat above. Our own correction for the longest sound waves, which phono3py's mesh samples poorly, gives 9% of the conductivity. In grains of 100 nm, whose walls scatter every phonon, it is 1.33 W/(m K), or 89% as much. Of the heat in those grains, tunnelling aside, half is carried below 45 cm⁻¹ and nine tenths below 134, and the lowest three branches carry 77%. With the bulk crystal's tunnelling, the conductivity within such a grain is 1.46 W/(m K) along a, 1.46 along b and 1.07 along c. Tunnelling isn't calculated again for the mean values without four-phonon scattering, with one isotope of each element and in grains, but is held at 0.61 W/(m K).", "By the fitted force constants, the lowest optical mode at Γ is 100 cm⁻¹, moving the atoms mostly along c, with 88% of its kinetic energy on Bi (57% on Bi2 and 31% on Bi1) and 10% on Sr; and the lowest mode of the waves that double the cell, at q = (1/2, 0, 1/2), is 33 cm⁻¹, with 39% of its kinetic energy on Bi (21% on Bi2 and 19% on Bi1), 32% on Sr (20% on Sr2 and 12% on Sr1) and 29% on O (18% on O1 and 10% on O2). Under 40 cm⁻¹ the fit can be off by tens of cm⁻¹, and can hide a weak instability.", "At 600 K its phonons are strongly damped. Heat then also shifts their frequencies, which is left out, and can change the value by a third or more.", "A separate calculation of its harmonic spectrum, by frozen waves, found no imaginary mode at its own wavevectors.", "The remaining notes are on the crystal's structure and ground state.", "The crystal lies 39 meV per atom above another structure of this formula, a measured one (COD 1008815) in space group P2_1/c."]}, "run_times": {"this_property": ["Drawing of randomly displaced supercells: 2 s on 4 vCPUs (Intel Xeon).", "r²SCAN single point, 132 runs: from 8 s (30 atoms, 4 k-points) to 56 s (50 atoms, 4 k-points) on 4 vCPUs (AMD EPYC), summing to 43 min.", "r²SCAN single point, 14 runs (50 atoms): from 11 s to 17 s (both of those: 2×2×2 k-mesh) on 16 vCPUs (AMD EPYC), summing to 3.3 min.", "r²SCAN DFPT permittivity and Born charges with their ground state (10 atoms, 98 k-points, further k-points of its own for the field's response): 12 s on 16 vCPUs (AMD EPYC).", "phono3py and FourPhonon, phonon Boltzmann transport with three-phonon scattering and randomly sampled four-phonon processes, after a fit of force constants to given forces (10 atoms, 1,089 three-phonon q-points): 4.6 min on 16 vCPUs (AMD EPYC).", "Together these used 5.1 vCPU-hours."]}}